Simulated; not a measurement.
{"formula": "C15H15BF4N2", "space_group": "P2_1", "property": "spin–orbit splittings at the band edges", "method": {"name": "r²SCAN with spin–orbit coupling", "program": "dft", "known_error": "In our tests on 11 semiconductors with no atom heavier than tellurium, r²SCAN's split-off energies were typically 5% under the measured ones (in Carrier and Wei, arXiv:cond-mat/0403409), while its gaps are usually too narrow, and its spin splittings have had only one test against measurement (Sakano et al., arXiv:1205.3005)."}, "notes": ["The bands, and so the gap, were made self-consistent with spin–orbit coupling, with no atom moved.", "Coordinates of k are in the reciprocal axes of the conventional cell.", "The remaining notes are on the crystal's structure and ground state.", "In a crystal of molecules, the gap in r²SCAN+rVV10 was typically 35 to 45% narrower than by G₀W₀ in our tests."], "values": {"r²SCAN_gap_without_the_coupling_eV": 3.04, "r²SCAN_gap_with_the_coupling_eV": 3.04, "valence_top_at": "Γ", "conduction_bottom_at": "zone-boundary point k = (0.5, 0, −0.5)", "valence_spin_splitting_meV": 0, "valence_spin_splitting_coefficient_α_eV_Å": "under 0.05", "conduction_spin_splitting_meV": 0, "conduction_spin_splitting_coefficient_α_eV_Å": "under 0.05"}, "structure": {"cell": {"a": 6.195, "b": 11.294, "c": 9.631, "beta": 103.85}, "sites": [["C", "2a", 0.017, 0, 0.3548], ["C", "2a", 0.0618, 0.0463, 0.6058], ["C", "2a", 0.0779, 0.3671, 0.8538], ["C", "2a", 0.1385, 0.6105, 0.4307], ["C", "2a", 0.1446, 0.9894, 0.4969], ["C", "2a", 0.1776, 0.5637, 0.6792], ["C", "2a", 0.1854, 0.033, 0.1526], ["C", "2a", 0.1796, 0.0364, 0.7519], ["C", "2a", 0.2553, 0.6195, 0.571], ["C", "2a", 0.2485, 0.3073, 0.3859], ["C", "2a", 0.3298, 0.3598, 0.2797], ["C", "2a", 0.3513, 0.9248, 0.5393], ["C", "2a", 0.373, 0.9753, 0.7905], ["C", "2a", 0.3762, 0.3134, 0.5269], ["C", "2a", 0.4655, 0.9198, 0.6855], ["H", "2a", 0.0027, 0.3221, 0.9301], ["H", "2a", 0.0567, 0.0967, 0.1069], ["H", "2a", 0.0895, 0.2623, 0.3614], ["H", "2a", 0.1371, 0.3036, 0.7867], ["H", "2a", 0.1084, 0.0787, 0.8318], ["H", "2a", 0.2007, 0.6509, 0.3456], ["H", "2a", 0.2161, 0.4216, 0.9097], ["H", "2a", 0.2351, 0.8919, 0.2905], ["H", "2a", 0.2421, 0.9857, 0.0699], ["H", "2a", 0.2365, 0.3557, 0.1692], ["H", "2a", 0.2708, 0.5724, 0.7891], ["H", "2a", 0.3251, 0.0768, 0.2239], ["H", "2a", 0.3238, 0.2703, 0.6141], ["H", "2a", 0.4089, 0.6691, 0.5991], ["H", "2a", 0.4612, 0.9683, 0.9015], ["B", "2a", 0.3443, 0.7168, 0.025], ["N", "2a", 0.0947, 0.9435, 0.2379], ["N", "2a", 0.4316, 0.8701, 0.4374], ["F", "2a", 0.1827, 0.7698, 0.9148], ["F", "2a", 0.2451, 0.6213, 0.0799], ["F", "2a", 0.4212, 0.7995, 0.1346], ["F", "2a", 0.4783, 0.1774, 0.0294]], "relaxed_in": "r²SCAN+rVV10", "starting_structure": "a measured one from the Crystallography Open Database"}, "ground_state": {"method": "r²SCAN+rVV10", "program": "dft", "energy_above_hull_meV_per_atom": 155, "magnetic_order": "none"}, "notes_on_the_results": {"notes": ["Without the coupling, neither edge is a threefold level that lies clear of the other bands, so no split-off energy is given.", "Spins at the valence edge: the band's two branches lie within 1 meV of each other. Near Γ they have no splitting that is linear in k, or one with a coefficient under 0.05 eV Å.", "Spins at the conduction edge: the band's two branches lie within 1 meV of each other. Near the zone-boundary point k = (0.5, 0, −0.5) they have no splitting that is linear in k, or one with a coefficient under 0.05 eV Å.", "The remaining notes are on the crystal's structure and ground state.", "Its volume ends 6% smaller than in the measured structure from which it began. The calculation leaves out thermal and zero-point expansion."]}, "run_times": {"this_property": ["r²SCAN single point, 2 runs (74 atoms): 8 s (20 k-points) and 23 s (60 k-points) on 16 vCPUs (AMD EPYC).", "r²SCAN single point with band energies, 3 runs (74 atoms, 20 k-points): from 17 s (bands at 20 k-points) to 1.8 min (bands at 69 k-points) on 16 vCPUs, summing to 2.5 min.", "r²SCAN+SOC single point with band energies (74 atoms, 20 k-points, with a search for the band edges over many further k-points): 5.0 min on 16 vCPUs (Intel Xeon).", "Together these used 2.2 vCPU-hours."]}}